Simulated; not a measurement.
{"formula": "Zn4OS3", "space_group": "P-43m", "property": "Pockels effect", "method": {"name": "r²SCAN perturbation theory for χ⁽²⁾, the Raman tensors, the Born charges and the vibrations at Γ, in a clamped cell at 0 K and at low optical frequency", "program": "The DFT code for the response and the vibrations for the crystal's structure, with our own scripts for combining those by Veithen, Gonze and Ghosez's formula", "known_error": "In our tests on ten bulk crystals with gaps over 1.5 eV in r²SCAN, a main entry was typically 16% from the measured one and 0.6 to 1.3 times it, but three or four times off against films of AlN and GaN, and other entries were rougher."}, "notes": ["r is in Voigt's notation, with x, y and z along a, b and c. Symmetry gives the entries that aren't listed, and all change sign in the inverted crystal.", "Each largest value is over all polarisations of the light and directions of the field. The field's sense, which isn't given, is the one that makes r positive, and its parts' signs follow that.", "A field E changes the refractive index n by −n³rE/2.", "A direction in square brackets is a lattice vector's.", "r²SCAN can make the gap of an oxide of Zn far too narrow and the electrons' response too large, as in our tests it made ZnO's d₃₃ three times what Zu et al. (arXiv:2304.14532) measured.", "The remaining notes are on the crystal's structure and ground state.", "The gap of an oxide of Zn, Cd, In or tetravalent Sn in r²SCAN is often half the real one."], "structure": {"cell": {"a": 5.178}, "sites": [["Zn", "4e", 0.2276, 0.2276, 0.2276], ["O", "1a", 0, 0, 0], ["S", "3c", 0, 0.5, 0.5]], "relaxed_in": "r²SCAN", "starting_structure": "a calculated one from the Open Quantum Materials Database"}, "values": {"largest_r_pm_per_V": 0.08, "largest_n3r_pm_per_V": 0.95, "largest_n3r_over_the_permittivity_along_the_field_pm_per_V": 0.1, "of_the_largest_r": {"light_polarised": "along [111]", "field": "along [111]", "electrons_part_pm_per_V": 0.14, "ions_part_pm_per_V": -0.06, "clamped_permittivity_along_the_field": 9.42, "vibrations_that_give_most": [{"frequency_cm-1": 401, "part_pm_per_V": -0.12, "kinetic_energy": "87% on O and 11% on S"}, {"frequency_cm-1": 332, "part_pm_per_V": 0.05, "kinetic_energy": "86% on S"}, {"frequency_cm-1": 103, "part_pm_per_V": 0.02, "kinetic_energy": "87% on Zn and 11% on S"}]}, "r_pm_per_V": {"r41": -0.07}, "electrons_parts_pm_per_V": {"r41": -0.12}, "ions_parts_pm_per_V": {"r41": 0.05}, "refractive_index": 2.32}, "ground_state": {"method": "r²SCAN", "program": "dft", "energy_above_hull_meV_per_atom": 79, "magnetic_order": "none"}, "notes_on_the_results": {"notes": ["The electrons' response keeps r²SCAN's own gap, which is about 1.5 eV on its k-mesh, though a mesh can miss the band edges. The cell is clamped, as above its acoustic resonances, so the part that a piezoelectric strain adds is left out.", "The product n³r is largest for about the same light and field as r.", "The ratio of n³r to the clamped permittivity along the field is largest for about the same light and field as r.", "The structure was relaxed with older ones."]}, "run_times": {"this_property": ["r²SCAN DFPT Γ-point phonons, permittivity and Born charges with their ground state (8 atoms, 108 k-points, further k-points of its own for the field's response): 32 s on 16 vCPUs (Intel Xeon).", "r²SCAN DFPT Raman tensors and χ⁽²⁾ with their ground state (8 atoms, 5×5×5 k-mesh, further k-points of its own for the field's response): 3.8 min on 16 vCPUs (Intel Xeon).", "Together these used 70 vCPU-minutes."]}}